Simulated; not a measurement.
{"formula": "Zn2TeSe", "space_group": "P-4m2", "property": "Seebeck coefficient against doping and temperature", "of": {"carriers": "electrons"}, "method": {"name": "Boltzmann equation at a constant relaxation time, on HSE06's bands with spin–orbit coupling, as our own script fitted them to its levels and r²SCAN's", "program": "The DFT code and BoltzTraP2 26.3.1"}, "notes": ["BoltzTraP2 interpolated the bands from 168 k-points that symmetry leaves distinct, and misses further points near the edges by about 1 meV.", "Each mass is that of one parabolic band with as many electrons and the same conductivity or Seebeck coefficient.", "The values without an axis are for grains of all orientations side by side.", "While one sign of carrier conducts, the coefficient depends on how the relaxation time changes with energy, and not on its length. The second set of values has scattering in proportion to the density of states, which in doped crystals missed measurements by more, nearly always falling short, and sometimes had the wrong sign.", "Doping only moves the Fermi level in the static crystal's bands, which is crude at 10²¹ per cm³. Phonon drag and polarons are left out, and whether the crystal can be so doped or so heated isn't calculated.", "The remaining notes are on the crystal's structure and ground state.", "The gap in r²SCAN+rVV10 is typically 20 to 30% too narrow, by our tests.", "With spin–orbit coupling a gap in r²SCAN+rVV10 is usually too narrow, so it needn't be nearer the real one than the gap without."], "caution": "Some of these results are doubtful; see the notes after them.", "structure": {"cell": {"a": 4.152, "c": 5.847}, "sites": [["Zn", "2g", 0, 0.5, 0.2686], ["Te", "1a", 0, 0, 0], ["Se", "1c", 0.5, 0.5, 0.5]], "relaxed_in": "r²SCAN+rVV10", "starting_structure": "an ordered model of a disordered alloy, made by putting other elements into a structure from the Materials Project or the Crystallography Open Database and relaxing it with the learned potential PET-OMat"}, "values": {"net_doping_per_cm3": [1e+18, 1e+19, 1e+20, 1e+21], "seebeck_coefficient_microvolt_per_K": {"300 K": [-244, -88, -25, null], "600 K": [-334, -155, -54, null], "900 K": [-393, -206, -87, null]}, "seebeck_coefficient_with_scattering_by_density_of_states_microvolt_per_K": {"300 K": [-193, -53, -4, null], "600 K": [-278, -104, -5, null], "900 K": [-329, -144, -13, null]}, "seebeck_coefficient_by_axis_microvolt_per_K": {"a": {"300 K": [-244, -89, -25, null], "600 K": [-335, -155, -55, null], "900 K": [-394, -207, -89, null]}, "c": {"300 K": [-244, -88, -24, null], "600 K": [-334, -154, -52, null], "900 K": [-392, -205, -85, null]}}, "conductivity_over_relaxation_time_1e18_per_ohm_m_s": {"300 K": [0.19, 1.7, 12, null], "600 K": [0.18, 1.7, 12, null], "900 K": [0.16, 1.5, 12, null]}, "conductivity_over_relaxation_time_by_axis_1e18_per_ohm_m_s": {"a": {"300 K": [0.19, 1.7, 12, null], "600 K": [0.17, 1.6, 12, null], "900 K": [0.16, 1.5, 12, null]}, "c": {"300 K": [0.2, 1.8, 12, null], "600 K": [0.18, 1.7, 12, null], "900 K": [0.17, 1.6, 12, null]}}, "undoped_seebeck_coefficient_microvolt_per_K": {"900 K": -571}, "undoped_seebeck_coefficient_with_scattering_by_density_of_states_microvolt_per_K": {"900 K": -954}, "undoped_seebeck_coefficient_by_axis_microvolt_per_K": {"a": {"900 K": -534}, "c": {"900 K": -647}}, "undoped_conductivity_over_relaxation_time_1e18_per_ohm_m_s": {"900 K": 6.5e-05}, "undoped_conductivity_over_relaxation_time_by_axis_1e18_per_ohm_m_s": {"a": {"900 K": 6.5e-05}, "c": {"900 K": 6.4e-05}}, "undoped_carriers_of_each_sign_per_cm3": {"900 K": 310000000000000.0}, "fermi_level_above_the_conduction_band_bottom_eV": {"300 K": [0.0, 0.11, 0.43, null], "600 K": [-0.07, 0.09, 0.42, null], "900 K": [-0.16, 0.05, 0.4, null]}, "conductivity_mass_in_electron_masses": {"300 K": [0.15, 0.16, 0.23, null], "600 K": [0.16, 0.17, 0.24, null], "900 K": [0.17, 0.18, 0.24, null]}, "seebeck_mass_in_electron_masses": {"300 K": [0.14, 0.14, 0.18, null], "600 K": [0.14, 0.15, 0.2, null], "900 K": [0.15, 0.16, 0.22, null]}, "highest_power_factor_over_relaxation_time_1e10_W_per_m_K2_s": {"300 K": 1.5, "600 K": 4.3, "900 K": 11}, "doping_at_that_power_factor_per_cm3": {"300 K": 5e+18, "600 K": 1e+20, "900 K": 2e+20}, "seebeck_coefficient_at_that_power_factor_microvolt_per_K": {"300 K": -132, "600 K": -53, "900 K": -82}, "with_a_coefficient_of_at_least_100_microvolt_per_K": {"highest_power_factor_over_relaxation_time_1e10_W_per_m_K2_s": {"600 K": 4.0, "900 K": 7.9}, "doping_at_that_power_factor_per_cm3": {"600 K": 1e+19, "900 K": 6e+19}, "seebeck_coefficient_at_that_power_factor_microvolt_per_K": {"600 K": -135, "900 K": -101}}, "gap_of_these_bands_eV": 1.73}, "ground_state": {"method": "r²SCAN+rVV10", "program": "dft", "energy_above_hull_meV_per_atom": 25, "magnetic_order": "none"}, "notes_on_the_results": {"notes": ["The bands are r²SCAN's, corrected by a fit to HSE06's own levels at 63 k-points. Near the edges the fit misses a point that is left out of it by about 1 meV, on average.", "The bands have a gap of 1.73 eV, against a gap of 1.29 eV in r²SCAN with spin–orbit coupling.", "Within 0.3 eV of their bottom, the conduction bands have minima at Γ (one valley).", "The undoped values hang on the gap, and the coefficient above all on the assumption that electrons and holes have the same relaxation time. At 900 K they hold only for a perfect crystal, since a real one's defects can outnumber so few carriers. At 900 K the coefficient can be tens of μV/K off, since the sums count no state over 18 kT from the Fermi level. At 300 and 600 K the gap is too wide for the sums to give them.", "A null Seebeck coefficient at one doping is where the Fermi level would lie over 0.5 eV beyond the gap, which wasn't calculated.", "The highest power factor is sought among the dopings of 10¹⁷ to 10²¹ per cm³ that give the coefficient the carriers' own sign, and leave the Fermi level within 0.5 eV of the gap. At 600 and 900 K it is still rising at one of those limits. At 600 and 900 K its coefficient is under 100 μV/K in size, so the carriers' own conduction of heat would leave a poor thermoelectric.", "The remaining notes are on the crystal's structure and ground state.", "Another structure of this formula, one from Alexandria in space group I-42d, lies 11 meV per atom below the crystal."], "on_the_method": {"known_error": "In our only tests with gaps over 1 eV in r²SCAN, on three oxides and TiCoSb, whose gaps reach 2.2 eV, it fell short of all 14 measured coefficients, typically by a third."}}, "run_times": {"this_property": ["r²SCAN single point, 2 runs (4 atoms): 8 s (96 k-points) and 14 s (392 k-points) on 4 vCPUs (Intel Xeon).", "r²SCAN single point with band energies, 2 runs (4 atoms, 96 k-points): 7 s (bands at 3 k-points) and 19 s (bands at 78 k-points) on 4 vCPUs (Intel Xeon).", "r²SCAN+SOC single point with band energies, 7 runs (4 atoms, 96 k-points): from 8 s (bands at 7 k-points) to 23 s (bands at 83 k-points) on 4 vCPUs, summing to 96 s.", "Gaussian-process model of a hybrid's correction to the bands, 3 runs: 1 s each on 4 vCPUs (AMD EPYC), summing to 3 s.", "HSE06+SOC single point with band energies, 2 runs (4 atoms, 64 k-points, light settings): 34 s (bands at 20 k-points) and 55 s (bands at 28 k-points) on 16 vCPUs (AMD EPYC).", "BoltzTraP2, band interpolation and Boltzmann transport (4 atoms, 8 bands, 168 irreducible k-points): 12 s on 4 vCPUs (AMD EPYC).", "BoltzTraP2, band interpolation and search for valleys (4 atoms, 8 bands, 168 irreducible k-points): 11 s on 4 vCPUs (AMD EPYC).", "Together these used 35 vCPU-minutes."]}}